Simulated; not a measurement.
{"formula": "AgIrBr2F4", "space_group": "P-1", "property": "magnetic ordering temperature, exchange couplings and magnons", "method": {"name": "r²SCAN linear response, with a classical Monte Carlo", "program": "The DFT code and UppASD 6.0.2"}, "notes": ["These values belong to the calculated collinear order, which may well not be the real one, and another order would have others.", "The spins are turned slightly, with all the electrons free to relax, and the energy is mapped on E = −Σ J e·e over pairs of unit vectors, so a positive J favours parallel spins.", "The Curie–Weiss temperature is much rougher than an ordering temperature, and can have the wrong sign where couplings compete.", "A coupling's neighbours are the number of such pairs that an atom of its first site has, on average.", "The values leave out spin–orbit coupling.", "The remaining notes are on the crystal's structure and ground state.", "The crystal's structure is within 0.1 Å of space group C2/m.", "Without a U, r²SCAN can turn an insulating oxide or halide with moments into a metal.", "The magnetic orders were compared without spin–orbit coupling, which is strong on Ir, and can change which is lowest.", "r²SCAN can give a metal moments that are too large, or that the real one lacks, and can choose the wrong order."], "caution": "Some of these results are doubtful; see the notes after them.", "values": {"neel_temperature_K": 46, "mean_field_temperature_K": 59, "curie_weiss_temperature_K": -7.7, "model_keeps_the_order": true, "magnon_bandwidth_meV": 27, "mean_spins_with_what_they_induce_μB": {"Ir": 1.56}, "chief_couplings": [{"pair": "Ir–Ir", "distance_Å": 5.14, "neighbours": 2, "spins": "opposed", "J_meV": -1.04}, {"pair": "Ir–Ir", "distance_Å": 5.87, "neighbours": 2, "spins": "parallel", "J_meV": 1.87}, {"pair": "Ir–Ir", "distance_Å": 5.87, "neighbours": 2, "spins": "opposed", "J_meV": 0.56}, {"pair": "Ir–Ir", "distance_Å": 6.07, "neighbours": 2, "spins": "parallel", "J_meV": 0.42}, {"pair": "Ir–Ir", "distance_Å": 6.13, "neighbours": 2, "spins": "opposed", "J_meV": 0.34}, {"pair": "Ir–Ir", "distance_Å": 6.67, "neighbours": 2, "spins": "opposed", "J_meV": -3.39}, {"pair": "Ir–Ir", "distance_Å": 8.5, "neighbours": 2, "spins": "parallel", "J_meV": 0.65}, {"pair": "Ir–Ir", "distance_Å": 13.34, "neighbours": 2, "spins": "parallel", "J_meV": 0.56}]}, "structure": {"cell": {"a": 5.142, "b": 6.071, "c": 5.871, "alpha": 90.78, "beta": 112.78, "gamma": 117.63}, "sites": [["Ag", "1a", 0, 0, 0], ["Ir", "1g", 0, 0.5, 0.5], ["Br", "2i", 0.2687, 0.7454, 0.2529], ["F", "2i", -0.0091, 0.7874, 0.627], ["F", "2i", 0.4204, 0.6256, 0.7832]], "relaxed_in": "r²SCAN", "starting_structure": "a calculated one, made by putting other elements into a structure from the Materials Project or the Crystallography Open Database and relaxing it with the learned potential PET-OMat"}, "ground_state": {"method": "r²SCAN", "program": "dft", "energy_above_hull_meV_per_atom": 7, "magnetic_order": "antiferromagnetic"}, "notes_on_the_results": {"notes": ["An oxide or a halide without a gap is often a false metal, whose couplings can be far from the real crystal's.", "In this calculation it is a metal.", "All of one atom's couplings add up to: Ir +15.1 meV. In such a sum each counts as positive where it favours this order. The model fades them out between 12 and 24 Å, and each sum is of the faded ones, though the chief couplings are given whole. In the model, parallel spins lie 8.6 meV per spin above this order, with the structure held.", "In the model this order is stable against every small turn, so no spiral, canting or other order lies lower.", "The magnons are from linear spin-wave theory without anisotropy, and long waves travel at 14 km/s in the fastest direction and 6.2 in the slowest. But the long waves depend too much on distant couplings for that to be given as a value. The higher magnons would be broadened by the electrons' spin flips.", "The response is on a k-mesh of 320 points, with a smearing of 0.1 eV.", "A metal's distant couplings converge slowly. In our test on 142 metals of up to 16 atoms, by the force theorem, a k-mesh 1.5 times as fine, with the couplings faded out by 36 Å, changed the mean-field temperature by a median 1%. It changed those stiffnesses and magnon speeds that we would give as values by a median 3%, and one in ten by over 14%, and it reversed the order's stability against small turns in 9 of the metals."]}, "run_times": {"this_property": ["r²SCAN single point (16 atoms, 60 k-points, spin-polarised, light settings): 7 s on 16 vCPUs (Intel Xeon).", "r²SCAN single point with exchange couplings (16 atoms, 320 k-points, spin-polarised): 29 min on 16 vCPUs (Intel Xeon).", "UppASD, classical Heisenberg Monte Carlo temperature scan with the model's ground state and spin waves (2 spins and 404 couplings per cell, supercells of some thousands of spins): 2.6 min on 2 vCPUs (AMD EPYC).", "Together these used 7.9 vCPU-hours."]}}